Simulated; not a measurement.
{"material": "amorphous Ta₅₁Nb₄₉ oxide", "family": "amorphous high-κ oxides", "design": {"base": "Ta", "second": "Nb", "second_percent": 49, "third": null, "third_percent": 0, "fourth": null, "fourth_percent": 0, "nitrogen": 0}, "nominal_atomic_percent": {"Nb": 14.0, "O": 71.43, "Ta": 14.57}, "method": "One cell of this glass, which learned potentials quenched from the melt and DFT then relaxed. One cell's values scatter about the glass's. Springs kept the hot anions from pairing. So fast a quench leaves more disorder than a real glass has, and the composition may really crystallise or unmix. VASP then calculated the cells in r²SCAN+rVV10 at one k-point, without spin. A cell counts as relaxed if no force is over 0.15 eV/Å. A learned potential proposes how the ions follow a strain or a field, and directions in which it slides are pinned. That can leave one cell's modulus a fifth too high. The moduli are Voigt's averages, an upper bound. Neighbours are counted within 1.32 times the cation's usual distance to its three nearest anions, and their means are over the cations. The mean bond length averages each kind of bond's median. The formation energy is from the elements' crystals and molecules, whose runs had their own cutoff and k-meshes, with no correction. The electrons' responses are plain r²SCAN's. The spectrum is of independent electrons on a finer mesh, with the empty bands raised by HSE06's shift. Tauc's line is fitted where α is 30,000 to 200,000 per cm, and no gap is given where it ends well below the cells' lowest transitions. The index is at 633 nm, from ε∞ in a finite field, with that spectrum's dispersion.", "check_against_measurements": {"summary": "Against measurements on dense films and bulk glasses of oxides and oxynitrides, this method's mean error, and its root-mean-square error in a change, were: density 1% low and 5% (45 cases); Young's modulus 18% low and 21% (29 cases); index 1% high and 3% (34 cases); dielectric constant κ 3% low and 37% (76 cases); Tauc gap 13% low and 23% (31 cases, and 1 with no value). Over amorphous materials of all sorts, they were 1% high and 2% for 50 bond lengths, and 1% high and 13% for 53 coordination numbers. No formation energy or thermal conductivity was compared.", "properties": {"density": {"bar": "met", "least_change_taken_as_resolved": "12%"}, "Young's modulus": {"bar": "missed, with an error in a change of 21% (23% among films), against a bar of 11% and 64% for predicting no change", "least_change_taken_as_resolved": "26%"}, "refractive index": {"bar": "missed, with an error in a change of 4.1% among films, against a bar of 3.5% and 19% for predicting no change", "least_change_taken_as_resolved": "7%"}, "dielectric constant κ": {"bar": "missed, with an error in a change of 37% (45% among films), against a bar of 15% and 90% for predicting no change", "least_change_taken_as_resolved": "57%"}, "Tauc gap": {"bar": "missed, with an error in a change of 23%, against a bar of 9% and 39% for predicting no change", "least_change_taken_as_resolved": "26%"}, "mean bond length": {"bar": "missed, with an error in a change of 2.7% among films, against a bar of 2% and 22% for predicting no change", "least_change_taken_as_resolved": "4%"}, "mean coordination number": {"bar": "missed, with an error in a change of 13% (15% among films), against a bar of 10% and 69% for predicting no change", "least_change_taken_as_resolved": "17%"}}}, "atoms_in_the_cell": {"Nb": 14, "O": 70, "Ta": 14}, "density_g_per_cm3": 6.023, "youngs_modulus_gpa": 103.872, "mean_coordination": 5.75, "mean_bond_length_angstrom": 1.964, "formation_energy_ev_per_atom": -2.955, "static_dielectric_constant": 23.63, "refractive_index": 2.186, "tauc_gap_ev": 4.324, "bulk_modulus_gpa": 67.868, "shear_modulus_gpa": 41.718, "electronic_dielectric_constant": 4.549, "hse06_gap_between_levels_at_gamma_ev": 4.323, "failures": [], "structure_from_the_learned_potential": {"cubic_cell_side_angstrom": 11.135, "positions_angstrom": {"Nb": [[2.075, 2.047, 3.629], [3.236, 4.459, 1.183], [6.53, 3.215, 4.82], [7.558, 6.547, 7.779], [10.286, 0.727, 2.179], [9.935, 5.035, 9.221], [4.241, 0.035, 6.154], [8.629, 6.034, 4.328], [1.164, 8.94, 6.4], [5.032, 4.863, 7.573], [1.626, 5.345, 7.66], [10.559, 9.193, 9.515], [8.445, 1.998, 7.842], [8.283, 9.125, 3.156]], "O": [[1.056, 7.782, 1.832], [5.623, 6.307, 8.501], [3.057, 4.314, 8.435], [1.645, 4.45, 5.832], [7.184, 1.089, 8.829], [9.804, 2.742, 1.962], [2.384, 9.882, 0.986], [6.501, 7.431, 10.67], [7.346, 2.408, 6.256], [5.122, 10.679, 1.38], [6.991, 10.543, 3.28], [4.963, 4.956, 1.794], [4.023, 8.502, 10.77], [8.436, 0.032, 6.945], [4.402, 10.374, 4.303], [1.707, 1.332, 0.311], [0.509, 10.66, 9.765], [8.699, 3.672, 8.615], [0.835, 8.322, 4.692], [7.188, 7.577, 3.706], [10.055, 1.384, 8.676], [8.884, 4.078, 4.844], [8.248, 6.792, 5.873], [4.85, 3.912, 5.547], [0.677, 5.623, 9.278], [1.442, 3.725, 1.534], [10.596, 5.768, 4.938], [3.852, 1.365, 7.469], [2.595, 1.249, 5.086], [10.191, 0.846, 0.327], [8.992, 9.681, 4.836], [2.739, 6.105, 0.502], [6.195, 10.014, 9.958], [6.439, 2.214, 3.228], [9.699, 5.376, 0.056], [3.637, 1.287, 2.414], [3.209, 3.675, 3.416], [8.874, 9.998, 9.291], [10.856, 3.338, 10.428], [8.035, 5.922, 9.634], [5.114, 7.851, 1.92], [3.648, 3.395, 10.932], [7.295, 8.39, 7.807], [9.382, 1.004, 3.876], [1.182, 8.163, 10.072], [0.263, 10.678, 5.908], [3.572, 5.831, 6.608], [6.868, 5.007, 3.996], [10.849, 8.866, 7.72], [2.025, 6.011, 3.702], [0.92, 0.715, 2.762], [9.718, 7.994, 10.803], [5.29, 3.317, 8.623], [5.652, 10.442, 7.078], [9.527, 6.336, 7.917], [0.471, 2.953, 4.166], [5.286, 1.334, 5.078], [9.731, 10.065, 2.24], [10.673, 5.447, 2.442], [2.798, 9.829, 6.562], [9.61, 7.531, 3.338], [4.574, 6.317, 4.166], [7.607, 8.737, 1.26], [11.025, 4.269, 7.442], [6.808, 5.005, 6.813], [1.529, 7.165, 7.119], [1.746, 2.081, 8.95], [4.027, 0.85, 10.212], [9.955, 2.122, 6.225], [7.615, 6.019, 1.736]], "Ta": [[3.29, 5.09, 4.818], [5.855, 6.369, 2.762], [9.705, 0.172, 5.54], [10.686, 3.842, 5.548], [5.716, 8.967, 0.372], [3.626, 2.356, 9.069], [3.211, 0.379, 0.732], [0.248, 1.472, 9.997], [5.418, 0.428, 3.269], [10.735, 4.075, 1.164], [2.29, 8.035, 0.332], [0.413, 6.943, 3.36], [7.176, 10.266, 8.394], [8.199, 6.955, 0.201]]}}, "structure_relaxed_by_dft": {"cubic_cell_side_angstrom": 11.095, "positions_angstrom": {"Nb": [[2.064, 2.053, 3.561], [3.242, 4.412, 1.222], [6.488, 3.198, 4.805], [7.579, 6.551, 7.679], [10.247, 0.71, 2.151], [9.881, 5.052, 9.198], [4.217, 0.052, 6.106], [8.566, 5.954, 4.171], [1.15, 8.93, 6.392], [5.026, 4.898, 7.563], [1.619, 5.342, 7.646], [10.502, 9.145, 9.489], [8.371, 2.0, 7.849], [8.26, 9.112, 3.194]], "O": [[1.078, 7.791, 1.848], [5.659, 6.365, 8.441], [3.065, 4.327, 8.428], [1.648, 4.429, 5.835], [7.124, 1.063, 8.851], [9.741, 2.723, 1.983], [2.401, 9.841, 0.929], [6.342, 7.1, 10.934], [7.303, 2.418, 6.264], [5.112, 10.611, 1.33], [6.995, 10.554, 3.215], [4.962, 5.006, 1.768], [4.014, 8.359, 10.667], [8.367, 0.033, 6.93], [4.418, 10.373, 4.265], [1.733, 1.322, 0.251], [0.528, 10.605, 9.697], [8.657, 3.685, 8.609], [0.82, 8.299, 4.693], [7.086, 7.641, 3.72], [9.989, 1.383, 8.649], [8.827, 4.026, 4.75], [8.212, 6.705, 5.742], [4.807, 3.913, 5.58], [0.663, 5.614, 9.275], [1.455, 3.607, 1.603], [10.555, 5.723, 4.879], [3.864, 1.428, 7.392], [2.605, 1.238, 5.009], [10.182, 0.861, 0.308], [8.958, 9.643, 4.856], [2.657, 6.019, 0.527], [6.187, 9.779, 9.908], [6.423, 2.251, 3.163], [9.587, 5.274, 0.084], [3.654, 1.308, 2.349], [3.251, 3.672, 3.405], [8.838, 9.974, 9.284], [10.854, 3.324, 10.397], [8.031, 5.996, 9.578], [4.912, 7.907, 2.014], [3.649, 3.345, 10.924], [7.345, 8.392, 7.671], [9.362, 0.995, 3.874], [1.152, 8.11, 10.045], [0.273, 10.674, 5.894], [3.552, 5.856, 6.61], [6.751, 4.993, 4.005], [10.776, 8.843, 7.686], [2.018, 5.975, 3.692], [0.934, 0.708, 2.698], [9.644, 7.912, 10.763], [5.304, 3.349, 8.619], [5.62, 10.43, 7.061], [9.531, 6.344, 7.841], [0.486, 2.944, 4.177], [5.291, 1.376, 5.019], [9.692, 10.02, 2.198], [10.671, 5.438, 2.388], [2.791, 9.823, 6.545], [9.571, 7.523, 3.301], [4.559, 6.331, 4.188], [7.56, 8.653, 1.247], [10.98, 4.276, 7.426], [6.802, 4.981, 6.793], [1.515, 7.158, 7.105], [1.746, 2.093, 8.852], [4.067, 0.83, 10.109], [9.888, 2.131, 6.232], [7.737, 5.986, 1.965]], "Ta": [[3.28, 5.077, 4.831], [5.791, 6.429, 2.77], [9.67, 0.214, 5.554], [10.63, 3.847, 5.528], [5.676, 8.835, 0.413], [3.643, 2.37, 9.022], [3.251, 0.37, 0.675], [0.286, 1.451, 9.917], [5.417, 0.478, 3.203], [10.717, 4.006, 1.163], [2.295, 7.979, 0.323], [0.411, 6.93, 3.35], [7.139, 10.222, 8.361], [8.173, 6.859, 0.291]]}}, "run_times": ["melt and quench on the learned potential PET-MAD-S 1.6, 6 runs (98 atoms): 4,068 to 7,505 s each on 4 vCPUs (AMD EPYC, Intel Xeon).", "r²SCAN+rVV10 relaxation in VASP, 6 runs (98 atoms): 383 to 1,455 s each on 16 vCPUs (AMD EPYC, Intel Xeon).", "r²SCAN response to a field in VASP, 4 runs (98 atoms): 2,227 to 3,249 s each on 16 vCPUs (AMD EPYC, Intel Xeon).", "r²SCAN+rVV10 force constants in VASP, 4 runs (98 atoms): 567 to 1,220 s each on 16 vCPUs (AMD EPYC, Intel Xeon).", "r²SCAN+rVV10 elastic constants in VASP, 6 runs (98 atoms): 1,061 to 1,434 s each on 16 vCPUs (AMD EPYC, Intel Xeon).", "HSE06 levels in VASP, 4 runs (98 atoms): 211 to 529 s each on 16 vCPUs (AMD EPYC).", "r²SCAN optical spectrum in VASP, 4 runs (98 atoms): 539 to 862 s each on 16 vCPUs (AMD EPYC, Intel Xeon).", "r²SCAN response to a field in VASP (again, by damped steps, as the Born charges had missed their sum rule) (98 atoms): 4,603 s on 16 vCPUs (Intel Xeon)."]}